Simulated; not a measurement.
{"formula": "CrGe", "space_group": "P2_13", "property": "shifts of the vibrations at Γ with pressure", "method": {"name": "harmonic modes at Γ, from force constants by displacements in r²SCAN, in cells with 2% less and more volume, with the shape and atoms relaxed, in the same magnetic order", "program": "The DFT code, with our own scripts for the modes and their slopes", "known_error": "In our only test on a metal, Sb, the slope was nearly twice the measured one, while in 14 insulators without moments, half of 62 measured slopes, all under 10 cm⁻¹ per GPa, were met within 0.4."}, "notes": ["A Grüneisen parameter is −d ln ν/d ln V, and a slope is that times the frequency over the bulk modulus, both at zero pressure and 0 K.", "In our tests, two codes' Grüneisen parameters differed by up to 0.15 for lines above 170 cm⁻¹, and mostly by up to 0.4 for those from 90 to 150, and none under 90 was compared. For a line near 90 cm⁻¹ that pressure softens fast, they were −5.9 and −4.4.", "The magnetic order lowers the symmetry, and so splits some lines. Their means are given.", "The k-points can move a metal's low modes far: in our tests a denser mesh raised one by half in one metal, and made a large imaginary one real in another.", "The remaining notes are on the crystal's structure and ground state.", "r²SCAN puts the magnetic metals Cr, Fe and Co too low in energy beside many of their compounds, so one that has been made can seem unstable, most of all where that element is among its competing phases.", "A non-collinear magnetic order, of which none was calculated, may be lower.", "r²SCAN can give a metal moments that are too large, or that the real one lacks, and can choose the wrong order.", "r²SCAN's large moments on Cr made several metals' volumes over 5% too large in our tests."], "caution": "Some of these results are doubtful; see the notes after them.", "values": {"highest_mode_slope_cm-1_per_GPa": 5.9, "highest_mode_gruneisen_parameter": 1.54, "least_gruneisen_parameter_of_modes_from_50_cm-1": 1.4, "modes": [{"frequency_cm-1": 114, "symmetry": "E", "allowed_in": "Raman", "gruneisen_parameter": 1.5, "slope_cm-1_per_GPa": 2.3, "kinetic_energy_and_motion": "Ge 80%, Cr 20%"}, {"frequency_cm-1": 124, "symmetry": "T", "allowed_in": "Raman and infrared", "gruneisen_parameter": 1.4, "slope_cm-1_per_GPa": 2.3, "kinetic_energy_and_motion": "Ge 66%, Cr 34%"}, {"frequency_cm-1": 141, "symmetry": "T", "allowed_in": "Raman and infrared", "gruneisen_parameter": 1.7, "slope_cm-1_per_GPa": 3.2, "kinetic_energy_and_motion": "Ge 82%, Cr 18%"}, {"frequency_cm-1": 200, "symmetry": "T", "allowed_in": "Raman and infrared", "gruneisen_parameter": 1.9, "slope_cm-1_per_GPa": 5.1, "kinetic_energy_and_motion": "Cr 77%, Ge 23%; stretches Cr–Ge"}, {"frequency_cm-1": 203, "symmetry": "A", "allowed_in": "Raman", "gruneisen_parameter": 1.75, "slope_cm-1_per_GPa": 4.8, "kinetic_energy_and_motion": "Ge 78%, Cr 22%"}, {"frequency_cm-1": 219, "symmetry": "T", "allowed_in": "Raman and infrared", "gruneisen_parameter": 1.77, "slope_cm-1_per_GPa": 5.2, "kinetic_energy_and_motion": "Cr 82%, Ge 18%; stretches Cr–Ge"}, {"frequency_cm-1": 220, "symmetry": "E", "allowed_in": "Raman", "gruneisen_parameter": 1.9, "slope_cm-1_per_GPa": 5.6, "kinetic_energy_and_motion": "Cr 80%, Ge 20%; stretches Cr–Ge"}, {"frequency_cm-1": 232, "symmetry": "A", "allowed_in": "Raman", "gruneisen_parameter": 1.63, "slope_cm-1_per_GPa": 5.1, "kinetic_energy_and_motion": "Cr 78%, Ge 22%"}, {"frequency_cm-1": 283, "symmetry": "T", "allowed_in": "Raman and infrared", "gruneisen_parameter": 1.54, "slope_cm-1_per_GPa": 5.9, "kinetic_energy_and_motion": "Ge 54%, Cr 46%; stretches Cr–Ge"}], "bulk_modulus_GPa": 74}, "structure": {"cell": {"a": 4.895}, "sites": [["Cr", "4a", 0.1128, 0.1128, 0.1128], ["Ge", "4a", 0.4039, 0.4039, 0.4039]], "relaxed_in": "r²SCAN", "starting_structure": "a calculated one from the Materials Project"}, "ground_state": {"method": "r²SCAN", "program": "dft", "energy_above_hull_meV_per_atom": 69, "magnetic_order": "antiferromagnetic"}, "notes_on_the_results": {"notes": ["If it's really a metal, free electrons largely hide the infrared lines.", "A separate calculation of its harmonic spectrum, by frozen waves, found no imaginary mode at its own wavevectors.", "The remaining notes are on the crystal's structure and ground state.", "In its magnetic order, a distortion strains the crystal by up to 0.4% and shifts atoms by up to 0.07 Å, which is averaged out in the structure that is given."]}, "run_times": {"this_property": ["r²SCAN relaxation in a fixed cell, 6 runs (8 atoms, 686 k-points, spin-polarised): from 35 s (1 step) to 97 s (5 steps) on 16 vCPUs (AMD EPYC), summing to 5.8 min.", "r²SCAN finite-difference Γ-point phonons with their ground state, 3 runs (8 atoms, 686 k-points, spin-polarised): 21 to 23 min each on 16 vCPUs (AMD EPYC), summing to 65 min.", "Together these used 19 vCPU-hours."]}}